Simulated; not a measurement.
{"formula": "Ca2Zn3Ga", "space_group": "Cm", "property": "optical response and colour of a metal", "method": {"name": "r²SCAN", "program": "dft", "known_error": "In our tests on 21 metals, its reflectance near 633 nm missed the measured one by 4 percentage points in the median, but by 19 to 28 in copper, TiN and AuAl₂, and in an earlier test by 38 in VN."}, "notes": ["The spectrum is that of independent particles, without local fields or spin–orbit coupling. The free electrons' damping isn't calculated, but taken as 0.1 eV. The transitions between bands are smeared by 0.1 eV, and their lifetimes, which would smooth peaks and dips, are left out.", "A reflectance is a flat surface's at normal incidence, and the colour is that of its mirror reflection in daylight. They and ε are means over polarisations. The film is free-standing and has that mean ε, and the sunlight is AM1.5G. The sphere is far smaller than the wavelength, and a value for a range is a mean over photon energy. The dip is the lowest clear local minimum from 390 to 750 nm, and its place is only rough.", "The lowest plasmon is taken as the first energy at which ε₁ rises through zero with an ε₂ under 2, or under 5 if that zero is sharp. The strongest peak of energy loss can lie far higher. Over 8 eV ε₁ often grazes zero, so the plasmon can be many eV wide, and another zero could have counted. Its energy hasn't been tested against measurement."], "values": {"unscreened_plasma_energy_of_free_electrons_eV": 4.16, "least_unscreened_plasma_energy_over_polarisations_eV": 3.14, "polarisation_of_plasmon_and_onset": "in the direction in which the crystal conducts best", "lowest_plasmon_eV": 12.45, "interband_onset_eV": null, "reflectance_percent": {"450 nm": 60, "550 nm": 68, "633 nm": 63, "650 nm": 61}, "permittivity_at_633_nm": {"ε1": -6.5, "ε2": 25}, "dip_in_reflectance": {"wavelength_nm": 670, "reflectance_percent": 61}, "interband_ε2": {"0.5 eV": 49, "0.75 eV": 46, "1 eV": 45, "1.25 eV": 27, "1.5 eV": 26, "2 eV": 25, "3 eV": 8.2, "5 eV": 4.9}, "plasmonic_quality_−ε1/ε2_at_633_nm": 0.26, "colour_CIELAB": {"L*": 85, "a*": -3, "b*": 5, "C*": 6}, "sunlight_absorbed_by_an_opaque_piece_percent": 36, "daylight_through_a_10_nm_film_percent": 22, "width_of_hyperbolic_range_eV": 0.0, "absorption_of_a_small_sphere_in_water_um2_per_um3": {"400 to 700 nm": 20, "700 to 1350 nm": 4.6}, "mean_interband_ε2_from_800_to_2500_nm": 39}, "structure": {"cell": {"a": 10.524, "b": 4.453, "c": 7.29, "beta": 133.32}, "sites": [["Ca", "2a", 0, 0, 0], ["Ca", "2a", 0.0893, 0, 0.5924], ["Zn", "2a", 0.3797, 0, 0.5791], ["Zn", "2a", 0.3826, 0, 0.1856], ["Zn", "2a", 0.7097, 0, 0.0227], ["Ga", "2a", 0.709, 0, 0.4033]], "relaxed_in": "r²SCAN", "starting_structure": "a calculated one from the Materials Project"}, "ground_state": {"method": "r²SCAN", "program": "dft", "energy_above_hull_meV_per_atom": 0, "magnetic_order": "none"}, "notes_on_the_results": {"notes": ["The free electrons' plasma energy is 4.16 eV (4.8 along b, 4.4 nearly perpendicular to the bc plane and 3.1 at 5° from c). The plasmon is given for light polarised in the direction in which the crystal conducts best. With the transitions between bands, the lowest plasmon lies at 12.45 eV, where that polarisation's ε₁ rises through zero and ε₂, with the free electrons' part, is 0.34.", "Up to 8 eV, the mean ε₂ of the transitions between bands has a local peak of 54 at 0.6 eV. For light polarised in the direction in which the crystal conducts best, the ε₂ of the transitions between bands is already over 1 at 0.3 eV, the lowest energy that is looked at, so no onset is given. A clear window, in which it stays under 1 just above the plasmon, is looked for only where the plasmon lies under 5 eV.", "At 633 nm, depending on the polarisation, the reflectance runs from 62 to 64%, a contrast of 3 points by the unrounded values.", "The absorption of a small sphere of it in water has no strong, clear peak between 0.5 and 5 eV, but rises to 106 μm² per μm³ by 5 eV. The sphere's plasmon needs ε₁ near −3.5 and a small ε₂.", "From 0.83 eV to 1.83 eV, ε₁ is negative for one polarisation and positive for another, and that is the widest of several such stretches. But to count as hyperbolic it has to be larger in size than ε₂ in both, and no such range is 0.05 eV wide. Within that stretch it comes nearest at 1.36 eV, where ε is −16 + 26i at 30° from a and 11 + 26i at 13° from c."]}, "run_times": {"this_property": ["r²SCAN single point with independent-particle optics (6 atoms, 500 k-points, 46 empty bands, k·p interpolation between the k-points): 56 min on 4 vCPUs (AMD EPYC)."]}}